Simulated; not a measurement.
{"formula": "SrCu2S2", "space_group": "I4/mmm", "property": "band gap under pressure", "method": {"name": "r²SCAN, from cells of slightly less and more volume with the shape and atoms relaxed, at 0 K", "program": "dft", "known_error": "In our tests of r²SCAN on nine mostly stiff crystals without moments, the gap's dE/d ln V was on average 1.0 eV from the measured one and its dE/dP 7 meV per GPa, though a soft crystal's error per GPa can be many times that."}, "notes": ["The remaining notes are on the crystal's structure and ground state.", "r²SCAN puts Cu's and Ag's filled d levels too high, so such a compound's gap is typically 0.6 to 1.1 eV too narrow, and can close."], "caution": "The crystal's structure or ground state is in some doubt; see the notes after the results.", "structure": {"cell": {"a": 3.772, "c": 12.515}, "sites": [["Sr", "2a", 0, 0, 0], ["Cu", "4d", 0, 0.5, 0.25], ["S", "4e", 0, 0, 0.3671]], "relaxed_in": "r²SCAN", "starting_structure": "a calculated one from the Open Quantum Materials Database"}, "values": {"gap_slope_with_pressure_meV_per_GPa": -22.7, "gap_slope_with_log_volume_eV": 1.75, "least_direct_gap_slope_with_log_volume_eV": 1.41, "hydrostatic_bulk_modulus_GPa": 77.0}, "ground_state": {"method": "r²SCAN", "program": "dft", "energy_above_hull_meV_per_atom": 59, "band_gap_eV": 1.36, "magnetic_order": "none"}, "notes_on_the_results": {"notes": ["With 2% less and more volume (steps of 0.02 in ln V), and the shape and atoms relaxed, the pressure changes by +1.61 and −1.47 GPa, which is a bulk modulus of 77.0 GPa. Each 1% of volume changes a by 0.34% and c by 0.31%.", "The r²SCAN gap changes by −37 meV when squeezed and by +33 meV when stretched, so dE/d ln V is 1.75 eV and dE/dP is −22.7 meV per GPa.", "The least direct gap changes by −30 meV when squeezed and by +26 meV when stretched, so its dE/d ln V is 1.41 eV and its dE/dP is −18.3 meV per GPa.", "The remaining notes are on the crystal's structure and ground state.", "Another structure of this formula, one built by analogy in space group Pnma, lies 47 meV per atom below the crystal."]}, "run_times": {"this_property": ["r²SCAN relaxation in a fixed cell, 5 runs (5 atoms, 400 k-points): from 9 s (2 steps) to 12 s (3 steps) on 4 vCPUs (Intel Xeon), summing to 53 s.", "r²SCAN single point with band energies, 3 runs (5 atoms, 100 k-points, bands at 51 k-points): 11 to 12 s each on 4 vCPUs (Intel Xeon), summing to 34 s.", "Together these used 5.8 vCPU-minutes."]}}